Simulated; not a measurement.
{"formula": "Mn5(HPO4)2(PO4)2·4H2O", "space_group": "C2/c", "property": "orbital make-up of the electronic states", "method": {"name": "r²SCAN+U (U = 1.7 eV on Mn), with Löwdin's projections of the states", "program": "our DFT code", "known_error": "In our tests on eleven compounds of Cr to Ni, VASP's U, which acts on other orbitals than our DFT code's, gave the d states 1 to 9 points more of the valence edge, in one made the lowest empty state another band's, and moved the d states' centre up by up to 0.4 eV and the anion's p down by up to 0.6 in the five where those were compared, while another choice of orbitals often changes a share by 10 to 60% of itself."}, "notes": ["Our DFT code projects the states on free atoms' orbitals, made orthogonal by Löwdin's method, and our own script averages over energy, so counts and shares are approximate.", "A shell's centre is the mean energy of the middle 80% of its filled states, over all its element's atoms, and its marks are the means around their 10% and 90% points. Its count includes its share of the bonds, so a formally empty shell has one too.", "Energies are from the valence-band top, and states are counted down to −12 eV. A shell may have gaps between its marks, so its centre is a mean and needn't be a level. Weight in a distant band can pull a mark far out, and the centre too.", "The U lowers the filled states of the shell that it acts on and raises the empty ones, so these figures depend on its size.", "The shares of the highest filled and the lowest empty state are means over any states that are degenerate with them. Those within 0.3 eV can differ, since a flatter band nearby can outweigh that state.", "The remaining notes are on the crystal's structure and ground state.", "In our tests on oxides of divalent Mn or Ni, the gap in r²SCAN with a U was mostly too narrow, by up to 1.8 eV.", "r²SCAN+U can choose the wrong magnetic order, or give one to a crystal that really has none."], "caution": "Some of these results are doubtful; see the notes after them.", "values": {"filled_shells": {"Mn 3d": {"electrons_per_atom": 5.2, "centre_eV": -2.19, "lower_mark_eV": -4.9, "upper_mark_eV": -0.4}, "H 1s": {"electrons_per_atom": 0.4, "centre_eV": -8.71, "lower_mark_eV": -10.1, "upper_mark_eV": -5.5}, "P 3p": {"electrons_per_atom": 1.1, "centre_eV": -6.32, "lower_mark_eV": -8.0, "upper_mark_eV": -3.6}, "O 2p": {"electrons_per_atom": 5.1, "centre_eV": -4.44, "lower_mark_eV": -8.2, "upper_mark_eV": -1.8}}, "shares_within_0.3_eV_of_the_valence_band_top_percent": {"Mn 3d": 57, "O 2p": 38, "P 3p": 1, "the rest": 4}, "shares_within_0.3_eV_of_the_conduction_band_bottom_percent": {"H 1s": 15, "Mn 3d": 5, "O 2p": 2, "the rest": 78}, "shares_of_the_highest_filled_state_percent": {"Mn 3d": 55, "O 2p": 40, "the rest": 4}, "shares_of_the_lowest_empty_state_percent": {"H 1s": 15, "Mn 3d": 3, "O 2p": 1, "the rest": 80}, "other_spins_edge_below_the_valence_band_top_eV": 0.36, "other_spins_edge_above_the_conduction_band_bottom_eV": 0.11, "top_and_bottom_have_opposite_spins": false}, "structure": {"cell": {"a": 17.586, "b": 9.121, "c": 9.518, "beta": 96.47}, "sites": [["Mn", "4e", 0, 0.1033, 0.25], ["Mn", "8f", 0.1744, 0.0285, 0.8648], ["Mn", "8f", 0.1824, 0.4117, 0.8149], ["H", "8f", 0.0224, 0.2806, 1.0121], ["H", "8f", 0.0329, 0.4511, 0.8571], ["H", "8f", 0.0653, 0.4086, 0.2781], ["H", "8f", 0.2029, 0.3681, 0.5206], ["H", "8f", 0.2343, 0.1538, 0.5862], ["P", "8f", 0.0829, 0.1802, 0.5892], ["P", "8f", 0.1602, 0.2615, 0.1275], ["O", "8f", 0.0122, 0.2873, 0.5799], ["O", "8f", 0.0749, 0.2683, 0.1568], ["O", "8f", 0.0767, 0.0687, 0.7066], ["O", "8f", 0.077, 0.4865, 0.3485], ["O", "8f", 0.0837, 0.1079, 0.4441], ["O", "8f", 0.1555, 0.2711, 0.6314], ["O", "8f", 0.1633, 0.2368, 0.9668], ["O", "8f", 0.2007, 0.133, 0.2104], ["O", "8f", 0.2018, 0.4047, 0.1729], ["O", "8f", 0.2416, 0.4192, 0.47]], "relaxed_in": "r²SCAN+U (U = 1.7 eV on Mn)", "starting_structure": "a measured one from the Crystallography Open Database"}, "ground_state": {"method": "r²SCAN+U", "program": "our DFT code", "energy_above_hull_meV_per_atom": 0, "magnetic_order": "ferrimagnetic", "kind_of_order_is_decided_in_this_method": false}, "notes_on_the_results": {"notes": ["What a shell has below the lowest energy that is counted, as in the 2s bands of N, O and F, is left out, so its count can be short. That limit may run through a band here, so the marks and centres of H 1s may depend on it.", "The rest of the states lies in shells that aren't named, such as most elements' outer s, or in no orbital, as between the atoms. At the conduction-band bottom it is so large that the named shells are a poor description. Most metals' empty p shells aren't projected on, so their neighbours' counts and shares take in part of that weight.", "The remaining notes are on the crystal's structure and ground state.", "The magnetic order is undecided, since the lowest states are too close to rank with confidence."]}, "run_times": {"this_property": ["Our DFT code, r²SCAN+U single point with density of states (78 atoms, 3×3×3 k-mesh, 294-point k-mesh for the density of states, spin-polarised): 8.3 min on 16 vCPUs (AMD EPYC)."]}}